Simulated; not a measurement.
{"formula": "U2Se3S", "space_group": "C2/m", "property": "band gap", "method": {"name": "HSE06, without phonons or spin–orbit coupling", "program": "dft", "known_error": "We have no test on such magnets, and in our tests on four magnetic dioxides of actinides HSE06 missed the measured gap by 0.3 eV on average."}, "notes": ["Whether the gap is direct is judged in the zone of the magnetic cell, which is twice as large as the crystal's primitive cell and folds its bands.", "Spin–orbit coupling, which is left out, splits a partly filled f shell, and may change this gap markedly.", "The remaining notes are on the crystal's structure and ground state.", "A partly filled 5f shell has several states in r²SCAN, and a calculation can end in one that is up to 0.1 eV per atom above the lowest, with another gap and another ranking of the magnetic orders.", "The ground state's moments on uranium are the spins alone, without the orbital moments that spin–orbit coupling brings. The real moments on uranium, and their order, may be quite different, or they may vanish.", "r²SCAN puts the filled 5f levels of uranium too high and the empty ones too low, so the real gap may be much wider than r²SCAN's.", "r²SCAN+rVV10 can choose the wrong magnetic order, or give one to a crystal that really has none."], "caution": "Some of these results are doubtful; see the notes after them.", "values": {"band_gap_eV": 1.82, "gap_type": "indirect", "least_direct_gap_eV": 2.06, "band_gap_with_spin_orbit_eV": null}, "structure": {"cell": {"a": 16.13, "b": 4.297, "c": 10.757, "beta": 116.65}, "sites": [["U", "4i", 0.1142, 0, 0.4273], ["U", "4i", 0.3584, 0, 0.1713], ["Se", "4i", 0.1614, 0, 0.0138], ["Se", "4i", 0.2793, 0, 0.3855], ["Se", "4i", 0.4499, 0, 0.769], ["S", "4i", 0.0738, 0, 0.6556]], "relaxed_in": "r²SCAN+rVV10", "starting_structure": "a calculated one from the Alexandria database"}, "ground_state": {"method": "r²SCAN+rVV10", "program": "dft", "energy_above_hull_meV_per_atom": 35, "band_gap_eV": 0.15, "band_gap_with_spin_orbit_eV": 0.11, "magnetic_order": "antiferromagnetic"}, "notes_on_the_results": {"notes": ["HSE06's state is the lower of two that were found with the d or f orbitals filled differently, by 7 meV per atom.", "HSE06 with spin–orbit coupling isn't set up here for magnets. The change that the coupling makes in r²SCAN+rVV10 would leave a gap of 1.77 eV, but what it does to this partly filled shell there needn't hold in HSE06.", "The remaining notes are on the crystal's structure and ground state.", "The ground state's band edges weren't searched for again with spin–orbit coupling, so its gap with that may be too wide."]}, "run_times": {"this_property": ["HSE06 single point with band energies, 2 runs (24 atoms, 15 k-points, bands at 7 k-points, spin-polarised): 86 to 88 min each on 32 vCPUs (Intel Xeon).", "PBEsol+U single point, 2 runs (24 atoms, 5 k-points, spin-polarised): 1.7 to 23 min each on 4 vCPUs (Intel Xeon).", "PBEsol+U search for the lowest filling of the orbitals (24 atoms, 5 k-points, spin-polarised, light settings): 7.0 min on 16 vCPUs (AMD EPYC).", "HSE06 single point with band energies, with its SCF unconverged (24 atoms, 15 k-points, bands at 7 k-points, spin-polarised): 5.5 min on 32 vCPUs (Intel Xeon).", "Together these used 99 vCPU-hours."]}}